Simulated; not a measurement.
{"formula": "Li4Sn3V5O16", "space_group": "P1", "property": "relaxed structure and formation energy", "method": {"name": "r²SCAN+U (U = 1 eV on V)", "program": "dft", "known_error": "On oxides and halides with a U in our tests, it missed measured formation enthalpies by 0.03 eV per atom and volumes by 1% on average. Its competing phases and elements may have used any of our builds. Put on one zero, their energies agreed within 0.13 meV per atom in nine of ten, but about one magnetic run in fifty ended in another state."}, "notes": ["A learned potential took the relaxation's first steps, and DFT finished it. No distortion of lower symmetry was looked for, except any that an order of spins or orbitals brings, so the crystal may be unstable against one.", "The values with spin–orbit coupling rest on a further run, with no atom moved and the spins started along c. All the others leave it out.", "The hull is built from a list of measured and predicted phases of these elements, in the same method. Most of those were relaxed by a learned potential and then loosely by DFT, which in a few left the potential's cell as it was.", "The energies of the metals with a U, and of O₂, F₂ and Cl₂, each have a shift that is fitted to measured formation enthalpies.", "A label such as Li1 counts that element's sites, in the structure's order.", "The formation energy is relative to bcc Li, grey Sn, V's fitted energy and O₂'s fitted energy.", "In our tests on oxides, the gap in r²SCAN with a U missed measured ones by 0.5 eV on average, and was about as often too wide as too narrow.", "r²SCAN+U can choose the wrong magnetic order, or give one to a crystal that really has none."], "caution": "Some of these results are doubtful; see the notes after them.", "values": {"formation_energy_eV_per_atom": -2.265, "energy_above_hull_meV_per_atom": 60, "band_gap_eV": 0.89, "gap_is_direct": false, "least_direct_gap_eV": 0.92, "density_g_per_cm3": 4.91, "volume_Å3_per_atom": 10.8, "magnetic_order": "ferromagnetic", "kind_of_order_is_decided_in_this_method": false, "net_moment_μB_per_formula_unit": 9.0, "formation_energy_with_spin_orbit_eV_per_atom": -2.263, "band_gap_with_spin_orbit_eV": 0.89, "dimensions_of_bonding": 3, "is_polar": true, "nearest_neighbours_Å": {"Li–O": 1.75, "V–O": 1.81, "Sn–O": 2.02}, "neighbours": {"Li1 and Li2": "4 O at 1.75 to 2.08 Å [LiO₄, with angles of 95 to 127°]", "Li3 and Li4": "4 O at 1.94 to 2.13 Å [LiO₄ tetrahedron, angles 101 to 116°]", "Sn1, Sn2 and Sn3": "6 O at 2.02 to 2.12 Å [SnO₆ octahedron, angles 79 to 102°]", "V1": "6 O at 1.81 to 2.07 Å [VO₆ octahedron, uneven bonds, angles 79 to 99°]", "V2 and V4": "6 O at 2.03 to 2.17 Å [VO₆ octahedron, angles 76 to 98°]", "V3 and V5": "6 O at 1.96 to 2.15 Å [VO₆ octahedron, angles 79 to 103°]", "O1": "1 Li at 1.75 Å, 2 Sn at 2.02 and 2.03 Å and 1 V at 2.03 Å", "O2, O6 and O13": "1 Li at 1.75 to 1.95 Å, 2 V at 1.95 to 2.06 Å and 1 Sn at 2.02 to 2.10 Å", "O3, O4, O7 and O9": "1 Li at 1.96 to 1.99 Å, 2 V at 2.00 to 2.06 Å and 1 Sn at 2.08 to 2.12 Å", "O5, O10 and O12": "2 Sn at 2.04 to 2.07 Å, 1 Li at 1.97 to 2.08 Å and 1 V at 2.07 to 2.13 Å", "O8": "3 V (1 at 1.81, 1 at 2.14 and 1 at 2.15 Å) and 1 Li at 2.13 Å", "O11 and O16": "2 V at 2.01 to 2.07 Å, 1 Li at 2.03 to 2.04 Å and 1 Sn at 2.08 Å", "O14": "2 V at 2.02 and 2.03 Å, 1 Li at 2.03 Å and 1 Sn at 2.08 Å", "O15": "1 Li at 1.92 Å and 3 V (1 at 1.96, 1 at 2.07 and 1 at 2.17 Å)"}, "shortest_distances_of_other_pairs_Å": {"Li–V": 2.64, "Li–Sn": 2.8, "V–V": 2.92, "Sn–Sn": 2.96, "Sn–V": 2.98, "Li–Li": 3.35}, "lowest_mixture_of_other_formulas": [{"formula": "LiVO2", "space_group": "R-3m", "share_of_atoms": 0.357, "formation_energy_eV_per_atom": -2.481, "structure_is_from": "the Materials Project"}, {"formula": "SnO2", "space_group": "P4_2/mnm", "share_of_atoms": 0.321, "formation_energy_eV_per_atom": -1.968, "structure_is_from": "the Materials Project"}, {"formula": "V2O3", "space_group": "C2/c", "share_of_atoms": 0.179, "formation_energy_eV_per_atom": -2.517, "structure_is_from": "the Materials Project"}, {"formula": "Li3VO4", "space_group": "Pmn2_1", "share_of_atoms": 0.143, "formation_energy_eV_per_atom": -2.5, "structure_is_from": "the Materials Project"}], "energy_above_that_mixture_meV_per_atom": 60}, "structure": {"cell": {"a": 6.006, "b": 6.053, "c": 9.565, "alpha": 89.56, "beta": 89.8, "gamma": 60.39}, "sites": [["Li", "1a", 0, 0, 0], ["Li", "1a", 0.0214, 0.9793, 0.4906], ["Li", "1a", 0.3497, 0.3, 0.5925], ["Li", "1a", 0.6931, 0.6099, 0.099], ["Sn", "1a", 0.1866, 0.6196, 0.2766], ["Sn", "1a", 0.3525, 0.8027, 0.7771], ["Sn", "1a", 0.8457, 0.8031, 0.7775], ["V", "1a", 0.2143, 0.1135, 0.2729], ["V", "1a", 0.3513, 0.2952, 0.0025], ["V", "1a", 0.6873, 0.1371, 0.2832], ["V", "1a", 0.6895, 0.6302, 0.5006], ["V", "1a", 0.8445, 0.3111, 0.7754], ["O", "1a", 0.0143, 0.9739, 0.6733], ["O", "1a", 0.0303, 0.9639, 0.1814], ["O", "1a", 0.0645, 0.4262, 0.1477], ["O", "1a", 0.1711, 0.145, 0.8887], ["O", "1a", 0.1742, 0.6515, 0.8988], ["O", "1a", 0.3448, 0.2901, 0.3901], ["O", "1a", 0.3531, 0.7991, 0.3912], ["O", "1a", 0.4873, -0.0011, 0.1568], ["O", "1a", 0.5071, 0.4267, 0.149], ["O", "1a", 0.5332, 0.9367, 0.6456], ["O", "1a", 0.5394, 0.4878, 0.6474], ["O", "1a", 0.6802, 0.6387, 0.8938], ["O", "1a", 0.6851, 0.143, 0.8903], ["O", "1a", 0.8505, 0.8062, 0.3921], ["O", "1a", 0.8707, 0.2839, 0.3797], ["O", "1a", 0.9743, 0.4891, 0.6479]], "relaxed_in": "r²SCAN+U (U = 1 eV on V)", "before_relaxation": {"source": "a calculated one from the Materials Project", "space_group": "P1", "cell": {"a": 6.115, "b": 6.144, "c": 9.733, "alpha": 89.36, "beta": 89.7, "gamma": 60.28}, "sites": [["Li", "1a", 0, 0, 0], ["Li", "1a", 0.0073, 0.9871, 0.4927], ["Li", "1a", 0.3457, 0.3064, 0.5966], ["Li", "1a", 0.6844, 0.6268, 0.1015], ["Sn", "1a", 0.1825, 0.635, 0.2782], ["Sn", "1a", 0.3514, 0.8049, 0.7788], ["Sn", "1a", 0.8435, 0.8054, 0.7791], ["V", "1a", 0.1871, 0.1406, 0.2789], ["V", "1a", 0.3465, 0.3021, 0.0064], ["V", "1a", 0.6742, 0.1438, 0.281], ["V", "1a", 0.684, 0.6384, 0.5022], ["V", "1a", 0.8433, 0.3127, 0.7781], ["O", "1a", 0.0132, 0.9756, 0.6759], ["O", "1a", 0.019, 0.98, 0.1826], ["O", "1a", 0.0531, 0.4443, 0.1517], ["O", "1a", 0.1706, 0.1449, 0.8906], ["O", "1a", 0.1738, 0.6507, 0.9011], ["O", "1a", 0.3352, 0.3038, 0.3911], ["O", "1a", 0.3428, 0.8168, 0.3927], ["O", "1a", 0.4747, 0.0186, 0.1598], ["O", "1a", 0.5003, 0.4422, 0.1513], ["O", "1a", 0.5318, 0.9388, 0.6462], ["O", "1a", 0.5374, 0.4906, 0.65], ["O", "1a", 0.6787, 0.6405, 0.8954], ["O", "1a", 0.6846, 0.1428, 0.892], ["O", "1a", 0.8428, 0.8175, 0.3925], ["O", "1a", 0.8643, 0.2956, 0.3828], ["O", "1a", 0.9719, 0.4921, 0.6503]]}}, "notes_on_the_results": {"notes": ["Another state ties with parallel spins, which are shown by convention.", "Through its 4 O, each Li shares edges with 0 to 2 Sn and 0 to 2 V, and corners with 1 to 5 Sn and 4 to 8 V. Through its 6 O, Sn1 shares edges with 1 Li and 5 V, and corners with 4 Li and 2 V. Through their 6 O, Sn2 and Sn3 each share edges with 1 Li, 2 Sn and 3 V, and corners with 4 Li and 2 V. Through its 6 O, each V shares edges with 0 to 1 Li, 1 to 4 Sn and 1 to 3 V, and corners with 4 to 6 Li, 0 to 4 Sn and 2 to 4 V (V–O–V 125 to 132°).", "No other structure of this formula was found to lie lower.", "The magnetic order is undecided, since the lowest states are too close to rank with confidence.", "The gap depends on the order: in r²SCAN+U and on the same k-points, another state, with opposed spins and no net moment, has a gap that is 0.06 eV wider.", "Occupations of the d shells' natural orbitals, out of 1 for each spin, with U = 1 eV on V: V1, majority 0.98, 0.37, 0.30, 0.26, 0.24 and minority 0.31, 0.28, 0.17, 0.15, 0.09; V2, majority 0.99, 0.98, 0.27, 0.21, 0.13 and minority 0.21, 0.18, 0.09, 0.06 × 2; V3, majority 0.98, 0.94, 0.29, 0.23, 0.16 and minority 0.23, 0.21, 0.11, 0.07, 0.06; V4, majority 0.98, 0.97, 0.28, 0.21, 0.13 and minority 0.22, 0.18, 0.09, 0.06, 0.05. Other sites are left out.", "The electrons with a U may settle in several states, and this is the lowest that a search found in this cell.", "The band gap is indirect, from the zone-boundary point k = (0, 0.5, 0) to the zone-boundary point k = (0, 0, 0.5). Both edges of the gap belong to the majority spin. The least direct gap within one spin lies at the zone-boundary point k = (0, 0.5, 0.5). Here k is in the reciprocal axes of the conventional cell."]}, "run_times": {"relaxation_and_ground_state": ["The learned potential PET-OMat, first guess at the structure, which DFT may not use (28 atoms): 11 s on 4 vCPUs (AMD EPYC).", "r²SCAN+U single point, 54 runs: from 6 s (28 atoms, 18 k-points, spin-polarised, light settings) to 4.7 min (56 atoms, 72 k-points, spin-polarised) on 16 vCPUs, summing to 66 min.", "r²SCAN+U search for the lowest filling of the orbitals, 2 runs (28 atoms, 12 k-points, spin-polarised, light settings): 2.0 to 9.2 min each on 4 vCPUs (Intel Xeon).", "r²SCAN+U relaxation, 4 runs (28 atoms, spin-polarised): from 2.1 min (144 k-points, 2 steps) to 7.3 min (144 k-points, 9 steps) on 16 vCPUs, summing to 14 min.", "r²SCAN+U single point with band energies, 4 runs (28 atoms, spin-polarised): from 38 s (48 k-points, bands at 21 k-points) to 5.8 min (144 k-points, bands at 260 k-points) on 16 vCPUs (Intel Xeon), summing to 10 min.", "r²SCAN+U+SOC single point with band energies (28 atoms, 48 k-points, bands at 21 k-points): 2.5 min on 16 vCPUs (Intel Xeon).", "Together these used 25 vCPU-hours."]}}